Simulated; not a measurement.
{"formula": "Y4SnCSb", "space_group": "Cmcm", "property": "optical response and colour of a metal", "method": {"name": "r²SCAN", "program": "dft", "known_error": "In our tests on 21 metals, its reflectance near 633 nm missed the measured one by 4 percentage points in the median, but by 19 to 28 in copper, TiN and AuAl₂, and in an earlier test by 38 in VN."}, "notes": ["The spectrum is that of independent particles, without local fields or spin–orbit coupling. The free electrons' damping isn't calculated, but taken as 0.1 eV. The transitions between bands are smeared by 0.1 eV, and their lifetimes, which would smooth peaks and dips, are left out.", "A reflectance is a flat surface's at normal incidence, and the colour is that of its mirror reflection in daylight. They and ε are means over polarisations. The film is free-standing and has that mean ε, and the sunlight is AM1.5G. The sphere is far smaller than the wavelength, and a value for a range is a mean over photon energy.", "The lowest plasmon is taken as the first energy at which ε₁ rises through zero with an ε₂ under 2, or under 5 if that zero is sharp. The strongest peak of energy loss can lie far higher. Over 8 eV ε₁ often grazes zero, so the plasmon can be many eV wide, and another zero could have counted. Its energy hasn't been tested against measurement."], "values": {"unscreened_plasma_energy_of_free_electrons_eV": 2.36, "polarisation_of_plasmon_and_onset": "none, as they are those of the mean ε", "lowest_plasmon_eV": 14.31, "interband_onset_eV": null, "reflectance_percent": {"450 nm": 38, "550 nm": 41, "633 nm": 39, "650 nm": 38}, "permittivity_at_633_nm": {"ε1": 8.5, "ε2": 12}, "interband_ε2": {"0.5 eV": 24, "0.75 eV": 23, "1 eV": 15, "1.25 eV": 11, "1.5 eV": 9.3, "2 eV": 12, "3 eV": 12, "5 eV": 8.2}, "colour_CIELAB": {"L*": 70, "a*": -2, "b*": 2, "C*": 3}, "sunlight_absorbed_by_an_opaque_piece_percent": 58, "daylight_through_a_10_nm_film_percent": 34, "width_of_hyperbolic_range_eV": 0.0, "absorption_of_a_small_sphere_in_water_um2_per_um3": {"400 to 700 nm": 14, "700 to 1350 nm": 7.7}, "mean_interband_ε2_from_800_to_2500_nm": 16}, "structure": {"cell": {"a": 6.78, "b": 15.779, "c": 6.784}, "sites": [["Y", "4c", 0, 0.0902, 0.25], ["Y", "4c", 0, 0.4082, 0.25], ["Y", "8d", 0.25, 0.25, 0], ["Sn", "4c", 0, 0.8914, 0.25], ["C", "4c", 0, 0.2502, 0.25], ["Sb", "4c", 0, 0.6084, 0.25]], "relaxed_in": "r²SCAN", "starting_structure": "a calculated one from the Alexandria database"}, "ground_state": {"method": "r²SCAN", "program": "dft", "energy_above_hull_meV_per_atom": 48, "magnetic_order": "none"}, "notes_on_the_results": {"notes": ["The free electrons' plasma energy is 2.36 eV (2.4 along a, 2.3 along b and 2.4 along c). The mean ε₁ first rises through zero at 0.63 eV, but with an ε₂ of 26 that is too damped to count as a plasmon. The lowest zero that is sharp, or has little loss, is the plasmon at 14.31 eV.", "Up to 8 eV, the mean ε₂ of the transitions between bands has a local peak of 13 at 2.2 eV. It is already over 1 at 0.3 eV, the lowest energy that is looked at, so no onset is given. A clear window, in which it stays under 1 just above the plasmon, is looked for only where the plasmon lies under 5 eV.", "At 633 nm, depending on the polarisation, it reflects 38% along a, 42% along b and 37% along c, a contrast of 6 points by the unrounded values.", "The absorption of a small sphere of it in water has no strong, clear peak between 0.5 and 5 eV, but rises to 54 μm² per μm³ by 5 eV. The sphere's plasmon needs ε₁ near −3.5 and a small ε₂.", "From 4.15 eV to 5.92 eV, ε₁ is negative for one polarisation and positive for another, and that is the widest of several such stretches. But to count as hyperbolic it has to be larger in size than ε₂ in both, and no such range is 0.05 eV wide. Within that stretch it comes nearest at 4.84 eV, where ε is −1.9 + 8.7i along a, 2.6 + 7.3i along b and −1.5 + 9.2i along c."]}, "run_times": {"this_property": ["r²SCAN single point with independent-particle optics (14 atoms, 200 k-points, 100-point k-mesh for the optics, 219 bands, k·p interpolation between the k-points): 38 s on 16 vCPUs (AMD EPYC)."]}}